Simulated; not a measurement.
{"step": "RhCl(PF3)* → RhCl* + PF3*", "covered_by": "Cl*, 6 in the cell, or 6.0 a nm²", "face": "Rh(111)", "about": "Part of a network of reactions for the thermal atomic layer deposition of Rh on itself. The slab was cut from the crystal at rev-vdW-DF2's lattice (a = 3.811 Å), and is 6.6 Å thick, with its lowest 50% of atoms held. In rev-vdW-DF2's tests of this slab with Cl, CO and an adatom, a finer k-mesh than the energies' moved an energy of adsorption by up to 0.01 eV (0.6%), a wider cell (where the site was the same) by 0.04 eV (2.1%), and more held layers by 0.06 eV (3.0%), where the percentages are of those energies' mean size. The clean slab has no moment in rev-vdW-DF2, but r²SCAN+rVV10 has a magnetic state that is 3 meV an atom lower, which isn't used.", "method": "Plane-wave PAW DFT in our DFT code. rev-vdW-DF2 made the structures and vibrations, from starts that learned potentials proposed, and r²SCAN+rVV10, optB88-vdW and RPBE are single points on those structures. optB88-vdW is close kin to rev-vdW-DF2, so their agreement shows little. RPBE has no dispersion, so it binds large fragments too weakly, to the slab and to each other. A star marks what is adsorbed. Energies are electronic, with no zero-point energy unless they say so. PET-MAD ran with D3 dispersion. The slab is Rh64, with its lowest 32 atoms held, in a cell of 1.01 nm² by 25 Å, with a dipole correction. Its k-mesh is 2×2 shifted for structures and 3×3 shifted for energies, which are extrapolated from a Gaussian smearing of 0.2 eV. Each energy had a search for lower electronic states. rev-vdW-DF2's also tested for a magnet, and the other methods have spin only where it found one. In a bond or a structure the slab's atoms are marked (s) and the layer's (l), and z is from the slab's highest atom under the layer alone. Atoms count as bonded within 1.22 times the sum of their covalent radii plus 0.1 Å, and hollows of different stacking aren't told apart. Wavenumbers are with the slab held still, so by the reduced mass the stretch of a bond to one of its atoms is too low, by up to about half where that atom is much the lighter. The layer is held still too, so the stretch of a heavy atom's bond to one of its light atoms can be several times too low. The layer's copies are spectators, and whatever the equation names is added to them. Every structure has that same count, which stay whole on the slab but are arranged anew, and its energy is taken against the layer alone, as its own search arranged it, which needn't be the lowest way. What is added can squeeze the spectators into the rest of a small cell, which can cost more than on a wide face at this coverage. Only a metal atom that is added, bare or in a complex, may bond to spectators, and not if one of its ligands is their like. Any other bond to one counts as another species, and so as another step. Whether such a layer would form, or last at a process's temperature, isn't tested here. Each reactant and product is at its lowest found, in a cell of its own with the whole layer.", "the_layer_alone_in_rev-vdW-DF2": {"copies_by_their_bonds": {"Cl to 3 Rh": 4, "Cl to 2 Rh": 2}}, "search": "The learned potential PET-MAD began 18 scans and 40 guesses with the bonds half made, tried tops in 64 further arrangements of the spectators, and refined the lowest.", "known_errors": ["Against 15 barriers of small molecules on Ru, Rh, Ir and NiAl, derived from measurements (three are those of functionals that match molecular beams, one of them RPBE), the mean absolute error was 0.41 eV (46% of the mean size) in rev-vdW-DF2, 0.50 (55%) in r²SCAN+rVV10, 0.35 (39%) in optB88-vdW and 0.16 (18%) in RPBE. On average rev-vdW-DF2 put the 7 from the gas 0.56 eV (77%) too low, the 5 splittings on the surface 0.29 eV (31%) too low and the 3 recombinations 0.28 eV (22%) too high. In rev-vdW-DF2, 29 differences between them of over 0.2 eV (0.87 on average) were 58% off, and 86% had the right sign. So rev-vdW-DF2 missed our pass mark (0.2 eV and 25%, with differences under 50% off and 85% right in sign). RPBE met it. Trends between faces are barely tested. No measured case had a halogen, a precursor or a large ligand, or was on Mo or a silicide.", "In all 26 whole reactions that were checked against tabulated enthalpies (of metal halides, carbonyls and RuO₄), all four methods put the way from the gaseous precursor to the film too far uphill, by a mean 1.6 to 1.9 eV a molecule (47% to 57% of the mean size). Their spread doesn't show this error, and how it's shared among the steps is unknown.", "That check is of clean faces. Among spectators only two values were checked, water's binding among O on Ru and CO's barrier to burning among O on Rh (with 0.44 of a layer, against the measured 0.5), and the mean absolute error was 0.18 eV (20% of the mean size) in rev-vdW-DF2, 0.33 (37%) in r²SCAN+rVV10, 0.18 (21%) in optB88-vdW and 0.27 (30%) in RPBE. These are too few for a pass.", "A lower arrangement may exist. A fragment that is no step's reactant has seldom had such a start.", "Of 161 random states and tops on covered faces, a search twice as long from another seed found one lower by over 0.1 eV for 29 (18%), by 1.12 eV at most, and only a higher one for 25. It found one for 1 of the 2 that had none.", "In 14 random cases with no spin in the narrower cells, VASP's r²SCAN+rVV10 gave the saddles' heights over their two ends within 0.008 eV of this program's on average (1.0% of their mean size), and 0.04 eV at worst."], "outcome": "Its barrier is unknown, which doesn't show that the step is slow. At the top that was found, a spectator had reacted or been pushed off, or an atom of the slab had left its site. That may mean that the layer leaves it no room or reacts with it, or only that the search failed.", "reaction_energy_eV": {"covered": {"rev-vdW-DF2": -0.25, "r²SCAN+rVV10": -0.18, "optB88-vdW": -0.25, "RPBE": -0.59, "range": "0.41 eV, 129% of their mean size (0.07 eV without RPBE)", "signs": "agree"}, "clean": {"rev-vdW-DF2": 0.23, "r²SCAN+rVV10": 0.29, "optB88-vdW": 0.2, "RPBE": 0.17}}, "doubts": ["Some of these results are doubtful; see the notes after them."], "notes_on_the_results": {"doubts": ["In rev-vdW-DF2 2 of 5 starts of RhCl(PF3)* didn't stay as they were. The lowest of those bonded to a spectator, or changed or pushed off one, 0.99 eV below the given state, which may be short-lived.", "In rev-vdW-DF2 3 of 5 starts of RhCl* didn't stay as they were. The lowest of those bonded to a spectator, or changed or pushed off one, 0.30 eV below the given state, which may be short-lived."]}, "run_times": ["a search for a fragment's layers with the learned potential PET-MAD (80 atoms): 1,320 s on 16 vCPUs (AMD EPYC).", "anneals by molecular dynamics, and relaxations with a learned potential, and not DFT (70 atoms): 82 s on one shared H100.", "relaxations with a learned potential, and not DFT (70 atoms): 1 s on one shared H100.", "rev-vdW-DF2 relaxation of a slab in our DFT code, 4 runs (70 atoms): 43 to 54 s each on 16 vCPUs (AMD EPYC).", "rev-vdW-DF2 single point on a slab in our DFT code, with a search for lower electronic states, 4 runs (70 to 76 atoms): 23 to 1,277 s each on 16 vCPUs (AMD EPYC, Intel Xeon).", "a search for a fragment's poses with the learned potential PET-MAD (70 atoms): 612 s on 16 vCPUs (AMD EPYC).", "a search for a step's saddles with the learned potential PET-MAD, 2 runs (70 to 76 atoms): 987 to 1,124 s each on 16 vCPUs (AMD EPYC).", "a search for a fragment's poses among spectators with the learned potential PET-MAD (76 atoms): 315 s on 16 vCPUs (Intel Xeon).", "rev-vdW-DF2 search for a saddle and its ends in our DFT code, with the learned potential PET-MAD choosing the steps (76 atoms): 1,723 s on 16 vCPUs (AMD EPYC).", "r²SCAN+rVV10 single point on a slab in our DFT code, with a search for lower electronic states, 2 runs (70 to 76 atoms): 138 to 239 s each on 16 vCPUs (AMD EPYC, Intel Xeon).", "optB88-vdW single point on a slab in our DFT code, with a search for lower electronic states, 2 runs (70 to 76 atoms): 39 to 42 s each on 16 vCPUs (AMD EPYC).", "RPBE single point on a slab in our DFT code, with a search for lower electronic states, 2 runs (70 to 76 atoms): 34 to 65 s each on 16 vCPUs (AMD EPYC, Intel Xeon).", "rev-vdW-DF2 force constants of an adsorbate by finite differences in our DFT code (76 atoms): 1,413 s on 16 vCPUs (Intel Xeon)."]}